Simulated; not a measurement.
{"formula": "La2Si2O7", "space_group": "P-1", "property": "band gap under pressure", "method": {"name": "r²SCAN, from cells of slightly less and more volume with the shape and atoms relaxed, at 0 K", "program": "dft", "known_error": "In our tests of r²SCAN on nine mostly stiff crystals without moments, the gap's dE/d ln V was on average 1.0 eV from the measured one and its dE/dP 7 meV per GPa, though a soft crystal's error per GPa can be many times that."}, "notes": ["The remaining notes are on the crystal's structure and ground state.", "A crystal with this formula and space group has been made, but this one began from another, predicted structure, and needn't have the same arrangement of atoms.", "The gap in r²SCAN is typically 20 to 30% too narrow, by our tests."], "caution": "Some of these results are doubtful; see the notes after them.", "values": {"gap_slope_with_pressure_meV_per_GPa": 35.3, "gap_slope_with_log_volume_eV": -4.35, "least_direct_gap_slope_with_log_volume_eV": null, "hydrostatic_bulk_modulus_GPa": 123}, "structure": {"cell": {"a": 6.857, "b": 6.949, "c": 12.534, "alpha": 86, "beta": 90.03, "gamma": 89.63}, "sites": [["La", "2i", 0.0531, 0.17, 0.1201], ["La", "2i", 0.12, 0.4157, 0.3621], ["La", "2i", 0.3499, 0.6763, 0.1004], ["La", "2i", 0.3573, 0.2457, 0.629], ["Si", "2i", 0.1457, 0.3457, 0.8832], ["Si", "2i", 0.155, 0.8738, 0.3921], ["Si", "2i", 0.3731, 0.7587, 0.5962], ["Si", "2i", 0.4888, 0.8227, 0.8215], ["O", "2i", 0.0019, 0.5027, 0.8196], ["O", "2i", 0.0076, 0.8287, 0.078], ["O", "2i", 0.0229, 0.2663, 0.5645], ["O", "2i", 0.0843, 0.07, 0.3274], ["O", "2i", 0.2293, 0.5818, 0.6187], ["O", "2i", 0.2447, 0.4045, 0.9941], ["O", "2i", 0.2933, 0.7328, 0.3235], ["O", "2i", 0.2916, 0.9172, 0.5001], ["O", "2i", 0.3092, 0.7836, 0.9027], ["O", "2i", 0.3229, 0.276, 0.81], ["O", "2i", 0.368, 0.0146, 0.136], ["O", "2i", 0.3742, 0.3606, 0.2052], ["O", "2i", 0.3962, 0.8954, 0.6986], ["O", "2i", 0.4216, 0.3234, 0.4436]], "relaxed_in": "r²SCAN", "starting_structure": "a calculated one from the Open Quantum Materials Database"}, "ground_state": {"method": "r²SCAN", "program": "dft", "energy_above_hull_meV_per_atom": 17, "band_gap_eV": 5.19, "magnetic_order": "none"}, "notes_on_the_results": {"notes": ["With 2% less and more volume (steps of 0.02 in ln V), and the shape and atoms relaxed, the pressure changes by +2.57 and −2.35 GPa, which is a bulk modulus of 123 GPa. Each 1% of volume changes a by 0.33%, b by 0.31% and c by 0.37%, and the angles too.", "The r²SCAN gap changes by +83 meV when squeezed and by −91 meV when stretched, so dE/d ln V is −4.35 eV and dE/dP is 35.3 meV per GPa.", "The least direct gap changes by +88 meV when squeezed and by −97 meV when stretched. Those make no single slope. The squeezed side alone gives a dE/d ln V of −4.40 eV and the stretched side −4.87, and neither counts as a result.", "The remaining notes are on the crystal's structure and ground state.", "The crystal lies 17 meV per atom above another structure of this formula, in space group P4_1."]}, "run_times": {"this_property": ["r²SCAN relaxation in a fixed cell, 9 runs (44 atoms, 64 k-points): from 67 s (3 steps) to 2.1 min (7 steps) on 16 vCPUs (AMD EPYC), summing to 16 min.", "r²SCAN single point with band energies, 3 runs (44 atoms, 16 k-points, bands at 52 k-points): 25 to 34 s each on 16 vCPUs (AMD EPYC), summing to 92 s.", "Together these used 4.7 vCPU-hours."]}}